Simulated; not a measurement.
{"molecule": "BH2(NMe3)", "what": "The cross section and rate for the ionisation of dihydrido(trimethylamine)boron by electrons, with its polarisability, in the gas", "formula": "C3H11BN", "ligands": {"NMe3": "trimethylamine"}, "about": "Each species is calculated as one molecule in vacuum, in its lowest form found. Molecules are chosen to fill series, and some have never been made.", "series": ["The ions of MH2(NMe3), in the gas", "The ions of B(NMe3)X2, in the gas", "The ions of BH2L (L neutral), in the gas", "The ions of BHₙ(NMe3), in the gas"], "method": {"structure": "The lowest form found of the neutral, a doublet, from starts that the learned potential OrbMol-v2 proposed. It was relaxed in ωB97X-D3(BJ), in PySCF.", "cross_section": "The binary-encounter-Bethe (BEB) model of Kim and Rudd (Phys. Rev. A 50, 3954), a formula with no fitted constant, on the binding and kinetic energies of Hartree–Fock orbitals from PySCF 2.15.1. Those are in def2-TZVP. The level with the largest share (100%) of the orbital that ωB97X-D3(BJ)'s ion lacks is moved to ωB97M-V's vertical ionisation energy, as is any that lies above that, and the others keep Hartree–Fock's energies, which are often too deep. The rates depend strongly on those levels, so they're rougher than the peak. It's the total over all the ions that a collision gives, but leaves out excitation followed by autoionisation. Orbitals of like energies are listed together.", "on_G₀W₀'s_levels": "The same sum, on ωB97X-D3(BJ)'s orbitals in that basis, with their binding energies from PySCF's G₀W₀ (density-fitted, by analytic continuation), and with no level moved. Each estimates a band of the photoelectron spectrum, without spin–orbit coupling, though beyond about 20 eV a real band often breaks up into satellites. Levels that DFT puts deeper than 40 eV only keep DFT's energies, and are marked so. A level's make-up is Löwdin's, in the free atoms' orbitals. Each spin has levels of its own, which only roughly stand for the ion's multiplets.", "dipole_and_polarisability": "ωB97M-V without its VV10 term, in PySCF, with all electrons in x2c-TZVPPall and diffuse functions. The polarisability is the electronic part alone, from the dipole in small static fields."}, "checks_against_measurements": ["On 13 measured peak cross sections of main-group molecules (etchants, CO2 and halides of Si, Ga, Ge and Sn), BEB on Hartree–Fock's levels is off by a mean of 1.54 Å² (20.6%), and it misses the limits that were set beforehand (20% in values, 50% in their differences, and 85% of those with the right sign). Its mean signed error is -9.8%, and its largest is 3.71 Å². Its differences between related molecules are 38% off, and 10 of the 11 that are clearly not zero have the right sign. On those 13, BEB on G₀W₀'s levels is off by 22.7%, and misses the limits too. On 7 more (alcohols, oxides of nitrogen and C2H2), which are too few to judge, the two are off by 12.5% and 20.6%, or 16.1% and 19.5% with a rough value for SiMe4.", "The rates, and the cross sections away from the peak, aren't checked.", "On 240 measured photoelectron bands up to 20 eV, of 50 small closed-shell molecules with no metal (matched in order), G₀W₀ is off by a mean of 0.24 eV (1.6%) and at most 1.0 eV, which passes the limit of 3% that was set beforehand. On 58 measured first bands of closed shells, many with heavy atoms, G₀W₀ is off by a mean of 0.15 eV (1.3%) and at most 0.5 eV, which passes the limit of 3% that was set beforehand. Radicals' aren't checked.", "On 16 measured polarisabilities (of hydrides, halides, three metallocenes and OsO4), ωB97M-V is off by a mean of 0.31 Å³ (3.6%), which passes the limit of 6% that was set beforehand, as do its trends. It had no case like this one, so this counts as unchecked."], "vertical_ionisation_energy_eV": {"ωB97M-V": 5.61, "PBE0-D3(BJ)": 5.81, "r²SCAN-D4": 5.93, "B2GP-PLYP-D3(BJ)": 5.62, "CCSD(T)": 5.69}, "Hartree–Fock_orbitals_[binding_eV,kinetic_eV,electrons]": [[6.3, 20.2, 1, "moved to the ionisation energy"], [11.5, 20.4, 2], [12.7, 34.8, 2], [14.6, 35.2, 4], [14.9, 29.7, 2], [15.3, 27.1, 1], [16.0, 27.4, 5], [18.2, 31.3, 4], [20.0, 29.6, 2], [23.6, 38.0, 2], [26.8, 36.9, 4], [35.1, 46.7, 2], [204.8, 296.7, 2], [306.9, 435.9, 6], [425.7, 602.0, 2]], "BEB_cross_section_Å²": {"8 eV": 0.832, "10 eV": 1.39, "12 eV": 1.86, "15 eV": 2.84, "20 eV": 5.45, "30 eV": 9.6, "50 eV": 13.0, "70 eV": 13.6, "100 eV": 13.1, "200 eV": 10.2, "500 eV": 5.95, "1000 eV": 3.59}, "its_peak": {"eV": 71, "Å²": 13.6}, "BEB_rate_coefficient_for_Maxwellian_electrons_m³_per_s": {"kT = 2 eV": {"value": 1.8e-15, "with_the_methods'_highest_and_lowest_ionisation_energies": [1.4e-15, 1.8e-15]}, "kT = 3 eV": {"value": 6.8e-15, "with_the_methods'_highest_and_lowest_ionisation_energies": [5.8e-15, 6.8e-15]}, "kT = 5 eV": {"value": 2.6e-14, "with_the_methods'_highest_and_lowest_ionisation_energies": [2.4e-14, 2.6e-14]}, "kT = 10 eV": {"value": 1.1e-13, "with_the_methods'_highest_and_lowest_ionisation_energies": [1e-13, 1.1e-13]}}, "on_G₀W₀'s_levels": {"G₀W₀_levels_[binding_eV,kinetic_eV,electrons,make-up]": [[5.8, 20.8, 1, "86% B 2p"], [10.8, 20.7, 1, "51% H 1s, 43% B 2p"], [11.1, 21.0, 1, "50% H 1s, 43% B 2p"], [11.8, 34.9, 1, "33% H 1s, 31% N 2p"], [12.0, 35.8, 1, "33% N 2p, 31% H 1s"], [13.9, 35.4, 4, "52% C 2p, 30% H 1s"], [14.2, 30.5, 2, "58% C 2p, 40% H 1s"], [14.3, 28.2, 1, "45% H 1s, 24% B 2s"], [14.8, 27.5, 1, "45% H 1s, 26% B 2s"], [15.2, 28.3, 4, "60% C 2p, 34% H 1s"], [17.0, 32.4, 4, "47% C 2p, 23% N 2p"], [18.3, 29.9, 2, "33% C 2p, 30% N 2p"], [21.2, 38.9, 2, "33% H 1s, 25% C 2s"], [23.9, 38.0, 4, "46% C 2s, 29% H 1s"], [30.2, 47.6, 2, "45% N 2s, 22% C 2s"], [184.5, 296.3, 2, "99% B 1s", "DFT's"], [280.8, 435.5, 6, "99% C 1s", "DFT's"], [394.5, 601.5, 2, "100% N 1s", "DFT's"]], "BEB_cross_section_Å²": {"8 eV": 0.723, "10 eV": 1.26, "12 eV": 1.8, "15 eV": 3.05, "20 eV": 6.16, "30 eV": 10.7, "50 eV": 14.3, "70 eV": 14.8, "100 eV": 14.2, "200 eV": 11.1, "500 eV": 6.4, "1000 eV": 3.86}, "its_peak": {"eV": 69, "Å²": 14.9}, "BEB_rate_coefficient_for_Maxwellian_electrons_m³_per_s": {"kT = 2 eV": 1.6e-15, "kT = 3 eV": 6.7e-15, "kT = 5 eV": 2.8e-14, "kT = 10 eV": 1.2e-13}, "agreement": "Its first level, at 5.76 eV, is 3% above ωB97M-V's vertical ionisation energy. Its peak is 9% above that on Hartree–Fock's levels, and its rate at kT = 3 eV is 2% below theirs."}, "in_ωB97M-V": {"dipole_moment_D": 5.29, "mean_polarisability_Å³": 11.2}, "atoms_in_ωB97X-D3(BJ)_Å": "B 0.000 0.000 0.000; H -0.540 -0.957 -0.498; H -0.519 0.660 0.867; C -0.530 1.603 -1.891; N 0.590 0.966 -1.153; C 1.432 2.018 -0.539; C 1.408 0.171 -2.098; H -1.136 2.179 -1.180; H -1.153 0.815 -2.331; H -0.145 2.267 -2.683; H 2.246 1.534 0.014; H 1.838 2.685 -1.317; H 0.819 2.591 0.167; H 0.777 -0.612 -2.536; H 1.813 0.819 -2.892; H 2.222 -0.306 -1.539", "run_times": ["ωB97X-D3(BJ) relaxations of a neutral species, with its vibrations, and its single points in four functionals and with spin–orbit coupling, and its ions at that structure, its Hartree–Fock orbitals and its dipole in small fields, in PySCF (16 atoms): 497 s on 4 vCPUs (AMD EPYC).", "ωB97X-D3(BJ) single points of a neutral and its cation, with the neutral's Hartree–Fock orbitals and G0W0 levels, in PySCF (16 atoms): 79 s on 4 vCPUs (AMD EPYC)."]}